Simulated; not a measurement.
{"formula": "Ir2AuSi4", "space_group": "R-3m", "property": "Mössbauer parameters", "of": {"nucleus": "193Ir"}, "method": {"name": "r²SCAN", "program": "dft", "known_error": "These runs use's own PAW data, which differ from the ground state's."}, "notes": ["Spin–orbit coupling is left out, which can move the gradients at and beside Ir and Au. In our tests it moved some heavy elements' by next to nothing, and Bi's in Bi₂Se₃ by over half."], "structure": {"cell": {"a": 3.856, "c": 26.177}, "sites": [["Ir", "6c", 0, 0, 0.1025], ["Au", "3a", 0, 0, 0], ["Si", "6c", 0, 0, 0.1948], ["Si", "6c", 0, 0, 0.3945]], "relaxed_in": "r²SCAN", "starting_structure": "a guess, made by putting other elements into a known structure and scaling its cell"}, "values": {"sites": {"Ir": {"isomer_shift_mm_per_s": 1.1, "quadrupole_splitting_mm_per_s": -0.8, "Vzz_1e21_V_per_m2": -5.2, "asymmetry": 0, "Vzz_axis": "along c (along its bonds to Au and Si)"}}}, "ground_state": {"method": "r²SCAN", "program": "dft", "energy_above_hull_meV_per_atom": 130, "magnetic_order": "none"}, "notes_on_the_results": {"notes": ["The parameters are for atoms at rest. Velocities are for the γ ray of 73 keV. The splitting has the sign of eQVzz, for the ground level's tabulated quadrupole moment Q of +751 mb (Stone, IAEA, INDC(NDS)-0833, 2021).", "By Löwdin's projections in the DFT code, Ir's d orbitals hold 8.15 electrons, and dxy + dx²−y² − (dxz + dyz)/2 − dz² is +0.08, with z along the axis of Vzz. These counts move charge from anions to cations, so they compare only between sites with like neighbours, and to about 0.03 electron. A positive imbalance makes Vzz more positive, but uneven p orbitals, which aren't counted, often outweigh it.", "The isomer shift is against Ir metal, from the density at the nucleus by a straight line that is fitted to the measured shifts of 7 sites. So few sites make the known error itself unsure, and five of them are complex ions, which we calculated in salts of our own choice."]}, "run_times": {"this_property": ["r²SCAN single point with electric field gradients (7 atoms, 4,624 k-points): 1.8 min on 4 vCPUs (Intel Xeon).", "r²SCAN single point with electric field gradients on a coarser k-mesh as a check (7 atoms, 2,000 k-points): 15 s on 4 vCPUs (Intel Xeon).", "r²SCAN single point (7 atoms, 968 k-points): 11 s on 4 vCPUs (AMD EPYC).", "Together these used 9.0 vCPU-minutes."]}}